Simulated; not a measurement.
{"formula": "BiFeO3", "space_group": "R3c", "property": "relaxed structure and ground state", "method": {"name": "optB88-vdW", "program": "VASP 6.6.1", "in_general": "The crystal is relaxed with density functional theory in VASP, a plane-wave PAW code, using optB88-vdW, a nonlocal van der Waals functional, with spin. DFT starts from a learned potential's guess (PET-MAD or PET-OMat) where that lies near the starting structure, and from the starting structure too where the guess goes far. A few collinear magnetic orders are tried wherever a moment survives, and the relaxation keeps the starting symmetry unless such an order lowers it. All this is at 0 K, for perfectly ordered crystals, without zero-point energy, spin–orbit coupling or a Hubbard U. VASP gives the energies, forces and stresses, and our own optimiser moves the atoms and the cell, with the stress corrected for the finite cutoff.", "caveats": ["Spin–orbit coupling, which is left out, may narrow or close this gap. In our tests on 266 insulators with bismuth, pooled over methods from PBE and r²SCAN to hybrids and G₀W₀, it took 0.45 eV off the gap in the median, and up to 1.7.", "This functional's exchange is a GGA's, which makes a magnetic insulator's gap far too narrow, or closes it. In our test rev-vdW-DF2 gave NiCl₂ 1.0 eV, where HSE06 gave 4.2."]}, "notes": ["This functional's exchange is a GGA's, which makes a magnetic insulator's gap far too narrow, or closes it. In our test rev-vdW-DF2 gave NiCl₂ 1.0 eV, where HSE06 gave 4.2."], "caution": "Some of these results are doubtful; see the notes after them.", "values": {"volume_Å3_per_atom": 12.53, "density_g_per_cm3": 8.29, "formation_energy_eV_per_atom": -1.437, "band_gap_eV": 0.95, "least_direct_gap_eV": 0.95, "magnetic_order": "antiferromagnetic", "net_spin_moment_μB_per_formula_unit": 0.0, "largest_atomic_spin_moment_μB": 3.45}, "structure": {"cell": {"a": 5.602, "c": 13.829}, "sites": [["Bi", "6a", 0, 0, 0], ["Fe", "6a", 0, 0, 0.2265], ["O", "18b", 0.1012, 0.3499, 0.2894]], "relaxed_in": "optB88-vdW", "starting_structure": "a measured one from the Crystallography Open Database", "before_relaxation": {"space_group": "R3c", "cell": {"a": 5.579, "c": 13.869}, "sites": [["Bi", "6a", 0, 0, 0], ["Fe", "6a", 0, 0, 0.2202], ["O", "18b", 0.1136, 0.3514, 0.2852]]}}, "measured": ["Measured at 298 K: a = 5.579 Å and c = 13.869 Å (Palewicz et al., Acta Crystallographica B, 2007; COD 2102909). The relaxed volume is 0.5% larger. In the measured cell, the relaxed fractional coordinates put every atom within 0.07 Å of its measured place."], "notes_on_the_results": {"notes": ["Relaxed BiFeO₃: space group R3c, 10 atoms in the primitive cell, 12.53 Å³ per atom, 8.29 g/cm³", "Neighbours: Bi has 6 O (3 at 2.33 and 3 at 2.47 Å). Fe has 6 O (3 at 1.95 and 3 at 2.14 Å) [FeO₆ octahedron, angles 80 to 102°]. O has 2 Fe at 1.95 and 2.14 Å and 2 Bi at 2.33 and 2.47 Å. The shortest Bi–Fe distance is 3.13 Å, Bi–Bi 3.97 Å and Fe–Fe 3.97 Å.", "Formation energy: −1.437 eV per atom, from rhombohedral Bi (space group R-3m), ferromagnetic bcc Fe (space group Im-3m) and O₂ molecules.", "Magnetism: antiferromagnetic, with no net moment. Spins are opposed in all of the Fe–Fe pairs at 3.97 Å and in none at 5.60 Å. The spins form alternating (001) layers, 2.3 Å apart. The pairs that O bridges at over 140° are Fe–O–Fe at 3.97 Å (152°), all opposed. The moments within atomic spheres, whose radii are about 0.4 of each atom's shortest bond and so grow with it, are Fe ±3.45, O ±0.07 μB.", "This is the lowest state found from 22 collinear starts. On one structure close to the final one, rougher runs with fewer k-points give the states these energies in meV per Fe, by the share of Fe–Fe pairs that are opposed: this order (all at 3.97 Å), −382; 2/3 at 3.97 Å, −273; half at 3.97 Å, −206; 1/3 at 3.97 Å, −150; parallel, 0. With each relaxed and with the full k-points, this state lies 307 meV per Fe below parallel spins. In the list, the states at −150 and 0 are metals.", "The starting symmetry leaves electrons in a partly filled degenerate level, which this order's lower symmetry splits. Parallel spins weren't found with it split alike, so the difference between the two isn't a coupling of spins alone, and isn't counted as one.", "Band gap (optB88-vdW): 0.95 eV, direct, at a point near k = (0, 0.01, 1.25). The conduction bands are as low at the zone-boundary point k = (0, 0, 1.5), to within 0.01 eV. Spin–orbit coupling, which is left out, may narrow or close this gap. In our tests on 266 insulators with bismuth, pooled over methods from PBE and r²SCAN to hybrids and G₀W₀, it took 0.45 eV off the gap in the median, and up to 1.7. Here k is in the reciprocal axes of the conventional cell."]}, "run_times": {"this_calculation": ["VASP, optB88-vdW single point, 21 runs (10 atoms): from 52 s (5×5×5 k-mesh, light settings) to 3.4 min (7×7×7 k-mesh, spin-polarised) on 16 vCPUs, summing to 38 min.", "VASP, optB88-vdW single point, 10 runs (20 atoms, 64 k-points, spin-polarised, light settings): 2.8 to 5.5 min each on 32 vCPUs, summing to 37 min.", "The learned potential PET-OMat, finite-difference Hessian to precondition DFT's relaxation, 4 runs (10 atoms): 10 to 11 s each on 4 vCPUs (AMD EPYC), summing to 41 s.", "VASP, optB88-vdW relaxation, 4 runs (10 atoms, spin-polarised): from 7.9 min (108 k-points, 6 steps) to 16 min (196 k-points, 8 steps) on 16 vCPUs (AMD EPYC), summing to 48 min.", "VASP, optB88-vdW single point with band energies (10 atoms, 196 k-points, bands at 217 k-points, spin-polarised): 7.8 min on 16 vCPUs (AMD EPYC).", "Together these used 45 vCPU-hours."]}}